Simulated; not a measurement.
{"title": "First ligand exchange, on hydroxylated β-Ga₂O₃(010), with 5.8 terminal OH and 5.8 bridging OH per nm²: InCp binds at O–H and loses Cp as CpH", "sort": "first ligand exchange", "process": "Steps of this sort occur in a precursor's half-cycle of atomic layer deposition. These molecules and this surface are one of many combinations that were calculated for comparison, and need not be a working process.", "equation": "O–H* + InCp → O–In* + CpH", "notation": "A star marks what is bound to the surface. Cp is cyclopentadienyl.", "surface": "hydroxylated β-Ga₂O₃(010), with 5.8 terminal OH and 5.8 bridging OH per nm²", "molecules": ["InCp, (cyclopentadienyl)indium", "CpH, cyclopentadiene"], "series": [{"series": "on several surfaces: InCp binds at X–H and loses Cp as CpH", "what_changes": "the surface", "here": "hydroxylated β-Ga₂O₃(010), with 5.8 terminal OH and 5.8 bridging OH per nm²"}], "method": {"slab": "The slab was cut from the bulk crystal, with 6 planes, of which the lowest 2 are held. Water was split on it, at places that were sought with the learned potential PET-MAD and ranked in r²SCAN+rVV10. Its back has the same ending, which is held too. The cell has r²SCAN+rVV10's own lattice constants. For this record DFT relaxed all but the 64 held atoms of the slab's 168 (Ga₄₈H₃₂O₈₈), in a periodic cell of 11.59 by 12.21 Å at 104° (1.37 nm²) that is 30 Å high.", "dft": "Plane-wave PAW DFT in our DFT code, with a cutoff of 540 eV (around which the plane waves fade out), the Γ point alone, Gaussian smearing of 0.01 eV and a dipole correction. Each gas is one molecule in a box, at the same cutoff. Structures were converged on r²SCAN+rVV10's own forces, to 0.03 eV/Å unless a doubt says otherwise, by our optimiser, in which a learned potential only chooses the next point. Each energy is then a single point with a search for lower electronic states, magnetic ones included. The values in HSE06-D3(BJ), rev-vdW-DF2, RPBE and ωB97M-V are such single points on r²SCAN+rVV10's structures, and not those methods' own minima or saddles. RPBE has no dispersion term, so can put a state that dispersion binds, as it does a large adsorbed molecule, far too high.", "search": "Paths were searched with the potential PET-MAD (PET-MAD-S 1.6, learned from r²SCAN without spin), with D3(BJ) added. From 32 choices of reacting atoms it relaxed 209 poses with the bonds half made, tried to climb from 32 of them to saddles, and drove the bonds from 20 other starts, and found 42 paths, repeats included. The choices were of these sorts: at an OH bonded to one Ga, with that group's own hydrogen; at an OH bonded to one Ga, with the proton of a neighbour, an OH bonded to one Ga; at an OH bonded to one Ga, with the proton of a neighbour, an OH bonded to two Ga; at an OH bonded to two Ga, with that group's own hydrogen, from a start that also touches an OH bonded to one Ga; at an OH bonded to one Ga, with that group's own hydrogen, from a start that also touches an OH bonded to two Ga. A second learned potential made 189 further searches for saddles and relaxed 200 poses of the adsorbed gas. 10 of the lowest paths were then tried in DFT. The record gives one that runs downhill from the gas if there is one, and otherwise the lowest, preferring those without side reactions. Each saddle has a negative curvature in DFT, and was followed down on both sides. A lower path, or another reaction altogether, may exist. Any barrier between the gas and the path's start wasn't searched for in DFT.", "zero_point_terms": "They are harmonic, from the vibrations of 17 atoms at and around the reacting bonds, with all the others held. Each is for r²SCAN+rVV10's own states, and needn't suit a method whose value is between others.", "warnings": "The optimiser's points go through the program's interface for dynamics, which can warn of a trajectory's energy whenever the search jumps to an unrelated structure. A real change of electronic state at a given structure shows against its single point, and is then listed as a doubt."}, "known_errors": ["This sort of step missed our check against measurements. Against 4 measured apparent activation energies, of silanes with silica's OH and of water with Al–CH₃, with zero-point terms added, r²SCAN+rVV10 was off by 0.27 eV on average (31% of their mean size), and too low in 2. On the same structures the error was 0.26 eV (30%) in HSE06-D3(BJ), 0.28 eV (33%) in rev-vdW-DF2, 0.48 eV (56%) in RPBE. Of 5 differences over 0.3 eV between those cases, r²SCAN+rVV10 had the right sign in 3, and was off by 0.45 eV (55%) on average. One reference was measured in supercritical CO₂, and one is our slope through two measured rates. No barrier of a metal precursor, or on a nitride, was checked. As a rough test of energies, one molecule's ligand exchanges in r²SCAN+rVV10 released this share of a whole cycle's measured heat, which includes the film's condensation: 72% for Al₂O₃.", "In 97 random steps of this kind, searched with one potential, a second search with twice the tries found a path more than 0.1 eV lower, or one with no barrier, in 16, where barriers averaged 0.9 eV. Three slower ones hadn't ended, and neither search can find a mechanism that wasn't among its routes.", "On our structures, mostly of non-metals, VASP's single points repeated 133 of r²SCAN+rVV10's barriers to 0.008 eV on average (1% of their mean size), and 159 reaction energies to 0.012 eV (1%). A finer k-mesh moved such values by under 0.01 eV on average (under 1%), and by 0.17 eV at most.", "Energies are electronic ones, extrapolated to no smearing, with no zero-point, thermal or entropy terms and no spin–orbit coupling. They hold for this slab and coverage, and the slab's size wasn't varied for this case."], "reacting_bonds": {"site_and_mechanism": "at an OH bonded to two Ga, with that group's own hydrogen, from a start that also touches an OH bonded to one Ga", "bonds_to_form": ["H147–C170", "In169–O135"], "bonds_to_break": ["O135–H147"], "pairs_that_the_search_drew_together": ["In169–O155"], "bonds_free_to_break_or_stay": ["In169–C170", "In169–C171", "In169–C172", "In169–C173", "In169–C174"]}, "outcome": "Three saddles were found on the path.", "values": [{"quantity": "barrier", "definition": "The energy of saddle 2 less that of the adsorbed complex. It's the path's largest rise from a minimum to a later saddle. The path itself starts 0.20 eV above the latter, and no barrier between those two was calculated.", "eV": {"r²SCAN+rVV10": 0.65, "HSE06-D3(BJ)": 0.67, "rev-vdW-DF2": 0.64, "RPBE": 0.8, "ωB97M-V": 0.91}, "agreement": "The slab's 4 methods with dispersion span 0.27 eV, or 42% of r²SCAN+rVV10's value.", "zero_point_term_to_add_eV": {"r²SCAN+rVV10": -0.18}}, {"quantity": "saddle's energy from the gas", "definition": "The energy of saddle 2 less that of the reactants apart. It's negative where the saddle lies below the gas's level.", "eV": {"r²SCAN+rVV10": -0.07, "HSE06-D3(BJ)": -0.05, "rev-vdW-DF2": 0.03, "RPBE": 1.02, "ωB97M-V": 0.17}, "agreement": "The slab's 4 methods with dispersion disagree on the sign, and span 0.24 eV. RPBE, without dispersion, has the opposite sign to r²SCAN+rVV10.", "zero_point_term_to_add_eV": {"r²SCAN+rVV10": -0.15}}, {"quantity": "reverse barrier", "definition": "The energy of saddle 2 less that of the path's end. It's the largest such rise on the way back from the path's end.", "eV": {"r²SCAN+rVV10": 0.91, "HSE06-D3(BJ)": 0.91, "rev-vdW-DF2": 0.87, "RPBE": 1.22, "ωB97M-V": 1.15}, "agreement": "The slab's 4 methods with dispersion span 0.28 eV, or 31% of r²SCAN+rVV10's value.", "zero_point_term_to_add_eV": {"r²SCAN+rVV10": -0.15}}, {"quantity": "largest rise", "definition": "Each method's own largest rise from one state to a later one, between the reactants and the products, among the states that it calculated. In r²SCAN+rVV10 it's from the adsorbed complex to saddle 2.", "eV": {"r²SCAN+rVV10": 0.65, "HSE06-D3(BJ)": 0.67, "rev-vdW-DF2": 0.64, "RPBE": 1.02, "ωB97M-V": 0.91}, "agreement": "The slab's 4 methods with dispersion span 0.27 eV, or 42% of r²SCAN+rVV10's value.", "zero_point_term_to_add_eV": {"r²SCAN+rVV10": -0.18}}, {"quantity": "adsorption energy", "definition": "The energy of the adsorbed complex less that of the reactants apart. It's negative where the gas binds, before it reacts. Only places near the reacting sites were searched.", "eV": {"r²SCAN+rVV10": -0.73, "HSE06-D3(BJ)": -0.72, "rev-vdW-DF2": -0.61, "RPBE": 0.21, "ωB97M-V": -0.75}, "agreement": "The slab's 4 methods with dispersion agree on the sign, and span 0.14 eV, or 19% of r²SCAN+rVV10's value. RPBE, without dispersion, has the opposite sign to r²SCAN+rVV10.", "zero_point_term_to_add_eV": {"r²SCAN+rVV10": 0.03}}, {"quantity": "reaction energy", "definition": "The energy of the products apart less that of the reactants apart. It's negative where the step releases energy. The surface after was relaxed from this path's end, and may not be in its lowest form.", "eV": {"r²SCAN+rVV10": -0.53, "HSE06-D3(BJ)": -0.5, "rev-vdW-DF2": -0.48, "RPBE": -0.38, "ωB97M-V": -0.53}, "agreement": "The slab's 4 methods with dispersion agree on the sign, and span 0.05 eV, or 9% of r²SCAN+rVV10's value. RPBE, without dispersion, has the same sign as r²SCAN+rVV10.", "zero_point_term_to_add_eV": {"r²SCAN+rVV10": -0.04}}, {"quantity": "reaction energy to the lowest product found", "definition": "The same equation's energy, to the lowest product of a separate search over sites and conformers, which a learned potential proposed and DFT relaxed. No path to that product was calculated. This case's series take this value. Its route or site, before it relaxed: at an OH bonded to two Ga, with that group's own hydrogen, from a start that also touches an OH bonded to one Ga. In it O135 is bonded to Ga109, Ga127 and In169; O153 is bonded to H167, Ga125 and In169; In169 is bonded to O135, O153 and O155.", "eV": {"r²SCAN+rVV10": -0.6, "HSE06-D3(BJ)": -0.56, "rev-vdW-DF2": -0.52, "RPBE": -0.38, "ωB97M-V": -0.64}, "agreement": "The slab's 4 methods with dispersion agree on the sign, and span 0.12 eV, or 20% of r²SCAN+rVV10's value. RPBE, without dispersion, has the same sign as r²SCAN+rVV10."}, {"quantity": "reaction energy before anything leaves", "definition": "The energy of the path's end less that of the reactants apart.", "eV": {"r²SCAN+rVV10": -0.99, "HSE06-D3(BJ)": -0.96, "rev-vdW-DF2": -0.84, "RPBE": -0.2, "ωB97M-V": -0.98}, "agreement": "The slab's 4 methods with dispersion agree on the sign, and span 0.15 eV, or 15% of r²SCAN+rVV10's value. RPBE, without dispersion, has the same sign as r²SCAN+rVV10.", "zero_point_term_to_add_eV": {"r²SCAN+rVV10": -0.01}}, {"quantity": "desorption energy of what leaves", "definition": "The energy of the products apart less that of the path's end. It includes the surface's relaxation afterwards, and no barrier to it was searched for.", "eV": {"r²SCAN+rVV10": 0.46, "HSE06-D3(BJ)": 0.46, "rev-vdW-DF2": 0.37, "RPBE": -0.18, "ωB97M-V": 0.45}, "agreement": "The slab's 4 methods with dispersion agree on the sign, and span 0.09 eV, or 20% of r²SCAN+rVV10's value. RPBE, without dispersion, has the opposite sign to r²SCAN+rVV10.", "zero_point_term_to_add_eV": {"r²SCAN+rVV10": -0.04}}], "rate_constants": {"about": "log₁₀ of rates in s⁻¹ over one saddle at one site, by harmonic transition-state theory. Each takes its method's energies, and r²SCAN+rVV10's quantum vibrations of the atoms that the zero-point terms cover, with those under 50 cm⁻¹ raised to that. The spread is that of the methods with dispersion. It isn't the whole error, since tunnelling, other paths, anharmonic motion and the other atoms' entropy are left out. None is given where a barrier is too low for the theory, or from a molecule that the method binds by under 3kT. They haven't been checked against measurements, and aren't rates of growth or etching.", "tables": [{"of": "From the gas over saddle 2. It's for a free site and an ideal gas at 1 Torr, and holds while adsorbed molecules mostly desorb again. None is given where they would mostly fill the site.", "rates": [{"celsius": 100, "log10_per_second": {"r²SCAN+rVV10": 3.7, "HSE06-D3(BJ)": 3.4, "rev-vdW-DF2": 2.4, "RPBE": -11.0, "ωB97M-V": 0.5}, "spread_in_decades": 3.2}, {"celsius": 200, "log10_per_second": {"r²SCAN+rVV10": 3.3, "HSE06-D3(BJ)": 3.0, "rev-vdW-DF2": 2.2, "RPBE": -8.3, "ωB97M-V": 0.7}, "spread_in_decades": 2.6}, {"celsius": 300, "log10_per_second": {"r²SCAN+rVV10": 3.0, "HSE06-D3(BJ)": 2.8, "rev-vdW-DF2": 2.1, "RPBE": -6.5, "ωB97M-V": 0.9}, "spread_in_decades": 2.1}, {"celsius": 400, "log10_per_second": {"r²SCAN+rVV10": 2.9, "HSE06-D3(BJ)": 2.7, "rev-vdW-DF2": 2.1, "RPBE": -5.3, "ωB97M-V": 1.1}, "spread_in_decades": 1.8}]}, {"of": "From the adsorbed complex over saddle 2. The molecule can desorb instead, so this doesn't rank gases by how readily they react.", "rates": [{"celsius": 100, "log10_per_second": {"r²SCAN+rVV10": 6.1, "HSE06-D3(BJ)": 5.9, "rev-vdW-DF2": 6.3, "RPBE": null, "ωB97M-V": 2.6}, "spread_in_decades": 3.7}, {"celsius": 200, "log10_per_second": {"r²SCAN+rVV10": 7.5, "HSE06-D3(BJ)": 7.4, "rev-vdW-DF2": 7.7, "RPBE": null, "ωB97M-V": 4.7}, "spread_in_decades": 3.0}, {"celsius": 300, "log10_per_second": {"r²SCAN+rVV10": 8.5, "HSE06-D3(BJ)": 8.3, "rev-vdW-DF2": 8.6, "RPBE": null, "ωB97M-V": 6.2}, "spread_in_decades": 2.4}, {"celsius": 400, "log10_per_second": {"r²SCAN+rVV10": 9.1, "HSE06-D3(BJ)": 9.0, "rev-vdW-DF2": 9.2, "RPBE": null, "ωB97M-V": 7.2}, "spread_in_decades": 2.0}]}, {"of": "Backwards from the path's end over saddle 2. The molecule can desorb instead, so this doesn't rank gases by how readily they react.", "rates": [{"celsius": 100, "log10_per_second": {"r²SCAN+rVV10": 1.6, "HSE06-D3(BJ)": 1.7, "rev-vdW-DF2": 2.2, "RPBE": null, "ωB97M-V": -1.6}, "spread_in_decades": 3.8}, {"celsius": 200, "log10_per_second": {"r²SCAN+rVV10": 3.8, "HSE06-D3(BJ)": 3.9, "rev-vdW-DF2": 4.3, "RPBE": null, "ωB97M-V": 1.3}, "spread_in_decades": 3.0}, {"celsius": 300, "log10_per_second": {"r²SCAN+rVV10": 5.2, "HSE06-D3(BJ)": 5.3, "rev-vdW-DF2": 5.6, "RPBE": null, "ωB97M-V": 3.2}, "spread_in_decades": 2.4}, {"celsius": 400, "log10_per_second": {"r²SCAN+rVV10": 6.3, "HSE06-D3(BJ)": 6.3, "rev-vdW-DF2": 6.6, "RPBE": null, "ωB97M-V": 4.5}, "spread_in_decades": 2.1}]}]}, "notes": ["Where two minima follow each other on the path, the saddle between them wasn't located. They can differ in conformation or in bonding.", "HSE06-D3(BJ)'s values are less sure, since the program warned of saddle 1 and saddle 2 (dispersion reference change)."], "states": {"about": "All of these are r²SCAN+rVV10's, unless a key names another method. An atom's number is its place in the cell, and a bonded neighbour is any atom within about 1.3 times the sum of the covalent radii, which at a saddle can be a mere contact. Energies count from the surface before the step, with any arriving gas far away. An imaginary wavenumber is from DFT's curvature along a direction that the optimiser's model gave, so its size is a lower limit. Stiff vibrations are the harmonic ones above 1300 cm⁻¹, of the atoms around the reacting bonds alone. A slab's gap and edges are those of the whole thin slab at its k-points, surface states and underside included, so they aren't the material's own. Where a molecule has no bound empty level, its LUMO is a state of its box. The dipole is the whole cell's, and is positive where its positive end is on top.", "in_order": [{"state": "the surface before the step", "is": "a minimum", "lengths_Å": {"O135–H147": 0.99}, "stiff_vibrations_per_cm": [3320, 3829], "bonded_neighbours_Å": {"O135": "H147 0.99, Ga109 1.85, Ga127 1.94", "H147": "O135 0.99", "O155": "H161 0.96, Ga127 1.86"}, "bader_charges_e": {"O135": -1.29, "H147": 0.64, "O155": -1.25}, "gap_eV": {"r²SCAN+rVV10": 3.46, "HSE06-D3(BJ)": 4.69}, "band_edges_from_the_vacuum_eV": {"r²SCAN+rVV10": {"highest_filled": -6.92, "lowest_empty": -3.46}, "HSE06-D3(BJ)": {"highest_filled": -7.78, "lowest_empty": -3.09}}, "dipole_e_Å": -0.04}, {"state": "the arriving gas", "is": "a molecule of InC₅H₅", "lengths_Å": {"In169–C170": 2.61, "In169–C171": 2.61, "In169–C172": 2.61, "In169–C173": 2.61, "In169–C174": 2.61}, "bonded_neighbours_Å": {"In169": "C170 2.61, C171 2.61, C174 2.61, C172 2.61, C173 2.61", "C170": "H175 1.08, C171 1.42, C174 1.42, In169 2.61", "C171": "H176 1.08, C170 1.42, C172 1.42, In169 2.61", "C172": "H177 1.08, C173 1.42, C171 1.42, In169 2.61", "C173": "H178 1.08, C172 1.42, C174 1.42, In169 2.61", "C174": "H179 1.08, C173 1.42, C170 1.42, In169 2.61"}, "bader_charges_e": {"In169": 0.52, "C170": -0.13, "C171": -0.13, "C172": -0.13, "C173": -0.13, "C174": -0.13}, "homo_lumo_gap_eV": {"r²SCAN+rVV10": 4.89, "HSE06-D3(BJ)": 5.29}}, {"state": "the adsorbed complex", "is": "a minimum off the path, the lowest that was found with the gas whole, which may lie at another site", "energy_eV": -0.73, "lengths_Å": {"In169–C170": 2.61, "In169–C171": 2.62, "In169–C172": 2.63, "In169–C173": 2.63, "In169–C174": 2.62, "C172–H168": 2.25, "C174–Ga126": 3.29}, "bonded_neighbours_Å": {"Ga126": "O106 1.87, O131 1.88, O154 1.89, O138 1.93, O114 2.10", "H168": "O154 0.97", "In169": "C170 2.61, C171 2.62, C174 2.62, C172 2.63, C173 2.63", "C170": "H175 1.08, C171 1.42, C174 1.42, In169 2.61", "C171": "H176 1.08, C170 1.42, C172 1.42, In169 2.62", "C172": "H177 1.08, C173 1.42, C171 1.42, In169 2.63", "C173": "H178 1.08, C174 1.42, C172 1.42, In169 2.63", "C174": "H179 1.08, C173 1.42, C170 1.42, In169 2.62"}, "bader_charges_e": {"Ga126": 1.99, "H168": 0.59, "In169": 0.56, "C170": -0.15, "C171": -0.15, "C172": -0.17, "C173": -0.14, "C174": -0.17, "sum over the atoms from the gas": 0.05}, "gap_eV": {"r²SCAN+rVV10": 2.93, "HSE06-D3(BJ)": 3.68}, "dipole_e_Å": 0.23}, {"state": "the path's start", "is": "a minimum", "energy_eV": -0.53, "lengths_Å": {"H147–C170": 3.37, "In169–O135": 4.58, "O135–H147": 1.0, "In169–O155": 2.54, "In169–C170": 2.65, "In169–C171": 2.79, "In169–C172": 2.84, "In169–C173": 2.72, "In169–C174": 2.6}}, {"state": "saddle 1", "is": "a saddle", "energy_eV": -0.28, "lengths_Å": {"H147–C170": 2.97, "In169–O135": 3.99, "O135–H147": 1.0, "In169–O155": 2.32, "In169–C170": 2.87, "In169–C171": 2.66, "In169–C172": 2.76, "In169–C173": 3.02, "In169–C174": 3.09}, "angles_deg": {"O135–H147–C170": 90, "In169–C170–H147": 72, "H147–O135–In169": 50, "C170–In169–O135": 51, "C171–In169–O135": 80, "C172–In169–O135": 94, "C173–In169–O135": 75, "C174–In169–O135": 50}, "imaginary_wavenumber_per_cm": 37, "bonded_neighbours_Å": {"O135": "H147 1.00, Ga109 1.85, Ga127 1.94", "H147": "O135 1.00", "O155": "H161 0.97, Ga127 1.87, In169 2.32", "In169": "O155 2.32, C171 2.66", "C170": "H175 1.08, C171 1.41, C174 1.42", "C171": "H176 1.08, C170 1.41, C172 1.42, In169 2.66", "C172": "H177 1.08, C173 1.41, C171 1.42", "C173": "H178 1.08, C172 1.41, C174 1.41", "C174": "H179 1.08, C173 1.41, C170 1.42"}, "bader_charges_e": {"O135": -1.3, "H147": 0.65, "O155": -1.27, "In169": 0.69, "C170": -0.12, "C171": -0.14, "C172": -0.13, "C173": -0.1, "C174": -0.15}, "gap_eV": {"r²SCAN+rVV10": 1.28, "HSE06-D3(BJ)": 1.91}, "dipole_e_Å": -0.34}, {"state": "intermediate 1", "is": "a minimum", "energy_eV": -0.53, "lengths_Å": {"H147–C170": 2.61, "In169–O135": 3.73, "O135–H147": 0.98, "In169–O155": 2.21, "In169–C170": 3.23, "In169–C171": 2.77, "In169–C172": 3.2, "In169–C173": 3.79, "In169–C174": 3.8}, "other_bonds_since_the_reactants": "Ga127–C174 formed"}, {"state": "intermediate 2", "is": "a minimum", "energy_eV": -0.47, "lengths_Å": {"H147–C170": 2.6, "In169–O135": 3.67, "O135–H147": 0.98, "In169–O155": 2.25, "In169–C170": 3.41, "In169–C171": 2.94, "In169–C172": 3.37, "In169–C173": 4.0, "In169–C174": 3.99}, "other_bonds_since_the_reactants": "Ga127–C174 and O153–In169 formed"}, {"state": "saddle 2", "is": "a saddle", "energy_eV": -0.07, "lengths_Å": {"H147–C170": 1.4, "In169–O135": 3.69, "O135–H147": 1.24, "In169–O155": 2.32, "In169–C170": 3.69, "In169–C171": 2.99, "In169–C172": 2.98, "In169–C173": 3.72, "In169–C174": 4.12}, "angles_deg": {"O135–H147–C170": 173, "In169–C170–H147": 67, "H147–O135–In169": 67, "C170–In169–O135": 42, "C171–In169–O135": 62, "C172–In169–O135": 79, "C173–In169–O135": 68, "C174–In169–O135": 49}, "imaginary_wavenumber_per_cm": 1033, "bonded_neighbours_Å": {"O135": "H147 1.24, Ga109 1.82, Ga127 1.88", "H147": "O135 1.24, C170 1.40", "O155": "H161 0.97, Ga127 1.88, In169 2.32", "In169": "O155 2.32, O153 2.47", "C170": "H175 1.09, H147 1.40, C171 1.44, C174 1.45", "C171": "H176 1.08, C172 1.38, C170 1.44", "C172": "H177 1.08, C171 1.38, C173 1.43", "C173": "H178 1.08, C174 1.38, C172 1.43", "C174": "H179 1.08, C173 1.38, C170 1.45"}, "bader_charges_e": {"O135": -1.26, "H147": 0.46, "O155": -1.26, "In169": 0.77, "C170": -0.19, "C171": -0.09, "C172": -0.1, "C173": -0.09, "C174": -0.09}, "gap_eV": {"r²SCAN+rVV10": 1.63, "HSE06-D3(BJ)": 2.26}, "dipole_e_Å": -0.22, "other_bonds_since_the_reactants": "O153–In169 formed"}, {"state": "intermediate 3", "is": "a minimum", "energy_eV": -0.5, "lengths_Å": {"H147–C170": 1.1, "In169–O135": 3.58, "O135–H147": 2.16, "In169–O155": 2.26, "In169–C170": 3.87, "In169–C171": 3.39, "In169–C172": 3.7, "In169–C173": 4.3, "In169–C174": 4.38}, "other_bonds_since_the_reactants": "O153–In169 formed"}, {"state": "saddle 3", "is": "a saddle", "energy_eV": -0.41, "lengths_Å": {"H147–C170": 1.1, "In169–O135": 3.11, "O135–H147": 2.62, "In169–O155": 2.28, "In169–C170": 3.58, "In169–C171": 3.51, "In169–C172": 3.91, "In169–C173": 4.19, "In169–C174": 4.0}, "angles_deg": {"O135–H147–C170": 142, "In169–C170–H147": 49, "H147–O135–In169": 62, "C170–In169–O135": 64, "C171–In169–O135": 88, "C172–In169–O135": 95, "C173–In169–O135": 80, "C174–In169–O135": 62}, "imaginary_wavenumber_per_cm": 31, "bonded_neighbours_Å": {"O135": "Ga109 1.80, Ga127 1.84", "H147": "C170 1.10", "O155": "H161 0.97, Ga127 1.90, In169 2.28", "In169": "O155 2.28, O153 2.35", "C170": "H175 1.10, H147 1.10, C174 1.49, C171 1.49", "C171": "H176 1.08, C172 1.35, C170 1.49", "C172": "H177 1.08, C171 1.35, C173 1.46", "C173": "H178 1.08, C174 1.35, C172 1.46", "C174": "H179 1.08, C173 1.35, C170 1.49"}, "bader_charges_e": {"O135": -1.29, "H147": 0.05, "O155": -1.25, "In169": 0.81, "C170": -0.01, "C171": -0.06, "C172": -0.04, "C173": -0.05, "C174": -0.08}, "gap_eV": {"r²SCAN+rVV10": 2.12, "HSE06-D3(BJ)": 2.81}, "dipole_e_Å": 0.14, "other_bonds_since_the_reactants": "O153–In169 formed"}, {"state": "the path's end", "is": "a minimum", "energy_eV": -0.99, "lengths_Å": {"H147–C170": 1.1, "In169–O135": 2.21, "O135–H147": 4.66, "In169–O155": 2.34, "In169–C170": 4.08, "In169–C171": 3.76, "In169–C172": 4.18, "In169–C173": 4.71, "In169–C174": 4.66}, "bonded_neighbours_Å": {"O135": "Ga109 1.79, Ga127 1.88, In169 2.21", "H147": "C170 1.10", "O155": "H161 0.97, Ga127 1.87, In169 2.34", "In169": "O135 2.21, O155 2.34, O153 2.41", "C170": "H175 1.10, H147 1.10, C171 1.49, C174 1.50", "C171": "H176 1.08, C172 1.35, C170 1.49", "C172": "H177 1.08, C171 1.35, C173 1.46", "C173": "H178 1.08, C174 1.35, C172 1.46", "C174": "H179 1.08, C173 1.35, C170 1.50"}, "bader_charges_e": {"O135": -1.32, "H147": 0.04, "O155": -1.26, "In169": 0.8, "C170": 0.01, "C171": -0.05, "C172": -0.04, "C173": -0.07, "C174": -0.07}, "gap_eV": {"r²SCAN+rVV10": 1.82, "HSE06-D3(BJ)": 2.41}, "dipole_e_Å": -0.06, "other_bonds_since_the_reactants": "O153–In169 formed"}, {"state": "the surface after the step", "is": "a minimum", "lengths_Å": {"In169–O135": 2.21, "In169–O155": 2.37}, "stiff_vibrations_per_cm": [3821], "bonded_neighbours_Å": {"O135": "Ga109 1.79, Ga127 1.88, In169 2.21", "O155": "H161 0.96, Ga127 1.87, In169 2.37", "In169": "O135 2.21, O155 2.37, O153 2.39"}, "bader_charges_e": {"O135": -1.32, "O155": -1.25, "In169": 0.79}, "gap_eV": {"r²SCAN+rVV10": 1.95, "HSE06-D3(BJ)": 2.54}, "band_edges_from_the_vacuum_eV": {"r²SCAN+rVV10": {"highest_filled": -5.48, "lowest_empty": -3.53}, "HSE06-D3(BJ)": {"highest_filled": -5.72, "lowest_empty": -3.18}}, "dipole_e_Å": -0.13, "other_bonds_since_the_reactants": "O153–In169 formed"}, {"state": "the leaving gas", "is": "a molecule of C₅H₆", "lengths_Å": {"H147–C170": 1.1}, "bonded_neighbours_Å": {"H147": "C170 1.10", "C170": "H147 1.10, H175 1.10, C171 1.50, C174 1.50", "C171": "H176 1.08, C172 1.35, C170 1.50", "C172": "H177 1.08, C171 1.35, C173 1.46", "C173": "H178 1.08, C174 1.35, C172 1.46", "C174": "H179 1.08, C173 1.35, C170 1.50"}, "bader_charges_e": {"H147": 0.03, "C170": 0.02, "C171": -0.05, "C172": -0.04, "C173": -0.04, "C174": -0.05}, "homo_lumo_gap_eV": {"r²SCAN+rVV10": 4.15, "HSE06-D3(BJ)": 5.0}}]}, "structures": {"about": "Positions in Å of the reacting groups and the atoms that hold them, with the vacuum along +z. The slab is periodic in its plane, so two bonded atoms may be printed a cell apart. The minima and saddles are r²SCAN+rVV10's.", "the path's start": "Ga109 5.88 4.90 14.13; Ga127 5.49 7.87 15.58; O135 5.82 5.95 15.66; H147 5.30 5.45 16.36; O153 4.26 4.33 17.04; O155 4.51 7.92 17.14; H161 3.92 7.17 17.20; In169 5.47 8.57 19.40; C170 7.26 6.71 18.80; C171 7.59 6.93 20.16; C172 8.15 8.22 20.28; C173 8.15 8.81 19.00; C174 7.60 7.88 18.09; H175 6.83 5.81 18.38; H176 7.45 6.22 20.97; H177 8.49 8.68 21.19; H178 8.51 9.81 18.76; H179 7.56 8.01 17.01", "saddle 1": "Ga109 5.86 4.91 14.14; Ga127 5.53 7.87 15.66; O135 5.77 5.95 15.67; H147 5.26 5.46 16.37; O153 4.26 4.31 17.05; O155 4.33 7.97 17.10; H161 3.45 8.23 16.82; In169 4.53 7.17 19.26; C170 7.17 6.40 18.43; C171 7.08 6.62 19.82; C172 7.03 8.02 20.05; C173 7.12 8.66 18.80; C174 7.21 7.67 17.80; H175 7.24 5.44 17.94; H176 7.06 5.85 20.59; H177 6.97 8.51 21.01; H178 7.13 9.73 18.64; H179 7.52 7.85 16.78", "saddle 2": "Ga109 5.85 4.94 14.22; Ga127 5.52 7.84 15.58; O135 5.78 5.98 15.71; H147 6.16 5.70 16.86; O153 3.35 4.18 17.34; O155 4.62 7.95 17.23; H161 5.30 8.06 17.91; In169 3.18 6.46 18.29; C170 6.74 5.47 18.12; C171 5.75 5.18 19.14; C172 5.64 6.28 19.97; C173 6.59 7.27 19.55; C174 7.29 6.77 18.47; H175 7.37 4.66 17.74; H176 5.23 4.25 19.24; H177 4.99 6.37 20.83; H178 6.73 8.24 20.00; H179 8.08 7.27 17.94", "saddle 3": "Ga109 5.85 4.99 14.28; Ga127 5.53 7.80 15.58; O135 5.75 5.98 15.77; H147 7.05 5.96 18.05; O153 3.59 4.07 17.30; O155 4.58 7.97 17.21; H161 5.04 8.60 17.79; In169 4.10 6.09 18.40; C170 7.62 6.61 18.73; C171 7.10 6.66 20.13; C172 6.85 7.94 20.46; C173 7.16 8.80 19.32; C174 7.59 8.03 18.30; H175 8.65 6.22 18.70; H176 6.98 5.79 20.77; H177 6.48 8.30 21.41; H178 7.07 9.88 19.31; H179 7.91 8.37 17.32", "the path's end": "Ga109 5.86 4.90 14.14; Ga127 5.62 7.79 15.56; O135 5.76 5.91 15.61; H147 8.49 7.35 19.11; O153 3.94 4.16 17.25; O155 5.36 7.61 17.40; H161 5.67 8.34 17.96; In169 5.97 5.37 17.74; C170 8.17 8.04 19.90; C171 6.97 7.53 20.64; C172 5.99 8.45 20.56; C173 6.45 9.59 19.78; C174 7.72 9.37 19.37; H175 9.04 8.14 20.56; H176 6.93 6.58 21.14; H177 5.00 8.36 21.00; H178 5.86 10.47 19.57; H179 8.35 10.05 18.81"}, "run_times": ["search for the step's paths with the learned potential PET-MAD and D3(BJ) (179 atoms): 5,955 s on 16 vCPUs (AMD EPYC).", "first guesses at the step's saddles with the learned potential PET-MAD and D3(BJ) (179 atoms): 701 s on 16 vCPUs (AMD EPYC).", "searches for saddles and their ends with a learned potential, and not DFT, 3 runs (179 atoms): 35 to 213 s each on one shared H100.", "turning groups about their bonds, with no energies: 3 s on 4 vCPUs (AMD EPYC).", "relaxations with a learned potential, and not DFT, 2 runs (168 to 179 atoms): 38 to 47 s each on one shared H100.", "checks of the proposed structures with the learned potential PET-MAD and D3(BJ), 2 runs (179 atoms): 54 to 530 s each on 8 vCPUs (AMD EPYC, Intel Xeon).", "r²SCAN+rVV10 relaxation in our DFT code, with the learned potential PET-MAD choosing the steps, 10 runs (168 to 179 atoms): 45 to 651 s each on 16 vCPUs (AMD EPYC, Intel Xeon).", "r²SCAN+rVV10 single point in our DFT code, with a search for lower electronic states, 18 runs (168 to 179 atoms): 85 to 255 s each on 16 vCPUs (AMD EPYC, Intel Xeon, Intel Xeon 6975P-C).", "r²SCAN+rVV10 relaxation of a molecule in our DFT code, with the learned potential PET-MAD choosing the steps, 3 runs (11 atoms): 36 to 72 s each on 8 vCPUs (AMD EPYC, Intel Xeon).", "r²SCAN+rVV10 single point of a molecule in our DFT code, with a search for lower electronic states, 3 runs (11 atoms): 45 to 352 s each on 8 vCPUs (AMD EPYC, Intel Xeon).", "r²SCAN+rVV10 search for saddles and their ends in our DFT code, with the learned potential PET-MAD choosing the steps, 3 runs (179 atoms): 738 to 3,966 s each on 16 vCPUs (AMD EPYC).", "search for the lowest product with the learned potential PET-MAD and D3(BJ) (179 atoms): 638 s on 16 vCPUs (AMD EPYC).", "rev-vdW-DF2 single point in our DFT code, with a search for lower electronic states, 2 runs (168 atoms): 58 to 69 s each on 16 vCPUs (AMD EPYC).", "RPBE single point in our DFT code, with a search for lower electronic states, 2 runs (168 atoms): 55 to 79 s each on 16 vCPUs (AMD EPYC, Intel Xeon).", "HSE06-D3(BJ) single point in our DFT code, with a search for lower electronic states (168 atoms): 17 s on one H100.", "ωB97M-V single point in our DFT code, with a search for lower electronic states (168 atoms): 37 s on one H100.", "rev-vdW-DF2 single point of a molecule in our DFT code, with a search for lower electronic states, 2 runs (11 atoms): 18 to 21 s each on 8 vCPUs (AMD EPYC).", "RPBE single point of a molecule in our DFT code, with a search for lower electronic states, 2 runs (11 atoms): 11 to 12 s each on 8 vCPUs (AMD EPYC).", "HSE06-D3(BJ) single point of a molecule in our DFT code, with a search for lower electronic states, 2 runs (11 atoms): 23 to 31 s each on 8 vCPUs (AMD EPYC).", "ωB97M-V single point of a molecule in our DFT code, with a search for lower electronic states, 2 runs (11 atoms): 60 to 64 s each on 8 vCPUs (AMD EPYC).", "HSE06-D3(BJ) single point in our DFT code, with a search for lower electronic states (168 atoms): 19 s on one H200.", "ωB97M-V single point in our DFT code, with a search for lower electronic states (168 atoms): 32 s on one H200.", "rev-vdW-DF2 single points on 6 structures in our DFT code, with a search for lower electronic states (179 atoms): 531 s on 16 vCPUs (AMD EPYC).", "RPBE single points on 6 structures in our DFT code, with a search for lower electronic states (179 atoms): 254 s on 16 vCPUs (AMD EPYC).", "HSE06-D3(BJ) single points on 6 structures in our DFT code, with a search for lower electronic states (179 atoms): 104 s on one H100.", "ωB97M-V single points on 6 structures in our DFT code, with a search for lower electronic states (179 atoms): 252 s on one H100.", "r²SCAN+rVV10 force constants by finite differences in our DFT code, 7 runs (168 to 179 atoms): 473 to 2,204 s each on 16 vCPUs (AMD EPYC, Intel Xeon, Intel Xeon 6975P-C).", "r²SCAN+rVV10 force constants by finite differences in our DFT code, 2 runs (11 atoms): 247 to 323 s each on 8 vCPUs (AMD EPYC, AMD EPYC 9755)."]}